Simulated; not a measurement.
{"conductor": "HfN (rock salt)", "space_group": "Fm-3m (225)", "shape": "a free-standing (100) film", "atoms_in_the_bare_cut's_repeat": "Hf2N2", "nominal_thickness_nm_at_r²SCAN's_lattice": 0.45, "series": ["The (100) films of HfN (rock salt)"], "about": "The ballistic conductance counts the channels that are open along the current, with the atoms at rest. It's the most that this perfect periodic structure could pass, with ideal contacts, and isn't a resistivity: a real line conducts far less once it's longer than a mean free path, and roughness can scatter its surface's states most.", "method": "Plane-wave PAW DFT in VASP, in r²SCAN, PBEsol, RPBE and PBEsol+SOC, at 450 eV, with the datasets N and Hf_pv, about 15 Å of vacuum and no dipole correction. The structure is r²SCAN's, and in PBEsol and RPBE it's scaled evenly to that method's own bulk volume, without being relaxed again. PBEsol+SOC adds spin–orbit coupling to PBEsol's converged potential, without further self-consistency. The self-consistent run, which gives the work function, has a Gaussian smearing of 0.06 eV, and k-points that span 60 Å or more. In its fixed potential we took the bands and their slopes at 309 k-points in r²SCAN, on a mesh that is 2 times as fine near the Fermi level. Our own script then continued each level linearly across its cell of that mesh, found the chemical potential at 300 K, and averaged the number of open channels over the electrons' energies. The bulk's values are calculated likewise, along the same direction. The nominal thickness is that of a layer that holds the conductor's atoms at the bulk's mean volume for an atom. The excess energy is at 0 K, over as much of the bulk crystal as its atoms make. 1 fΩ m² is 10⁻¹⁵ Ω m², and one quantum is 77.5 µS.", "structure_found_by": "It's a flat cut through the crystal. It keeps r²SCAN's bulk lattice along its plane, in the shortest repeat. PBEsol relaxed all its atoms, both as cut and from a shaken start with no symmetry. The shaken one ended no lower, to within 4 meV, so r²SCAN then relaxed the other. Longer repeats and other packings weren't searched, so it needn't be the lowest form, and a real film might reconstruct or break up. r²SCAN's relaxation has 0.1 eV of smearing, and k-points that span 40 Å or more. With those it also tried a start with parallel moments and one with mixed signs. No moment of 0.1 μB stayed that lowers the cell by 3 meV, so the final runs start with no spin.", "tests": "Our sums gave free electrons' exact conductance within 1% in one, two and three dimensions, but they can miscount at a node or a small gap, usually upwards, unless the mesh there is very fine. Several metals' bulk conductances are within about 1% of those that a second code, our DFT code, gave by another method, and CoSi's and CuAl2's within 3%. A finer mesh moved most tested bulks' by at most about 1%. In seven films, of Cu, Ru, Mo, NiAl, MoP, CoSi and NbAs, a cutoff of 600 eV, 5 Å more vacuum, denser k-points or a finer mesh for the bands moved r²SCAN's conductance by at most 1.1%, its excess energy by 0.4% and its work function by 0.03 eV (0.7%). ", "lab_check": "The conductance hasn't been checked against measurements. The work functions missed our check, on 24 clean faces of ten elements, in films of 1.5 nm or more, against Derry, Kern and Worth's recommended values (as arXiv:1902.07811 quotes them). On average r²SCAN's were 0.28 eV (5.9%) off, PBEsol's 0.20 eV (4.2%) and RPBE's 0.41 eV (8.7%), mostly too low, where our mark was 5%. Their changes between faces were 38 to 43% off, against a mark of 35%, though about 89% had the right sign.", "results": {"r²SCAN": {"ballistic_conductance_along": {"[011]": {"in_quanta_of_2e2_over_h_per_nm_of_width": 7.66, "per_area_of_the_cross_section_per_fOhm_m2": 1.32, "the_bulk's_per_fOhm_m2": 1.15, "over_the_bulk's": 1.14, "quanta_with_the_chemical_potential_shifted_by_eV": {"-0.2": 7.11, "-0.1": 7.61, "+0.1": 7.15, "+0.2": 7.14}, "conductivity_over_the_bulk's_if_all_states_had_one_lifetime": 0.815}, "[001]": {"in_quanta_of_2e2_over_h_per_nm_of_width": 7.31, "per_area_of_the_cross_section_per_fOhm_m2": 1.26, "the_bulk's_per_fOhm_m2": 1.07, "over_the_bulk's": 1.17, "quanta_with_the_chemical_potential_shifted_by_eV": {"-0.2": 6.63, "-0.1": 7.14, "+0.1": 6.89, "+0.2": 6.82}, "conductivity_over_the_bulk's_if_all_states_had_one_lifetime": 0.815}}, "density_of_states_at_the_chemical_potential_per_eV_and_atom_of_the_conductor": 0.483, "the_bulk's_density_of_states": 0.293, "work_function_eV": 2.8, "excess_energy_eV_per_atom": 0.538, "excess_energy_per_nominal_surface_J_m2": 1.7}, "PBEsol": {"lengths_scaled_by": 0.9955, "ballistic_conductance_along": {"[011]": {"in_quanta_of_2e2_over_h_per_nm_of_width": 7.87, "per_area_of_the_cross_section_per_fOhm_m2": 1.36, "the_bulk's_per_fOhm_m2": 1.17, "over_the_bulk's": 1.16, "quanta_with_the_chemical_potential_shifted_by_eV": {"-0.2": 7.28, "-0.1": 7.73, "+0.1": 7.47, "+0.2": 7.65}, "conductivity_over_the_bulk's_if_all_states_had_one_lifetime": 0.857}, "[001]": {"in_quanta_of_2e2_over_h_per_nm_of_width": 7.41, "per_area_of_the_cross_section_per_fOhm_m2": 1.28, "the_bulk's_per_fOhm_m2": 1.08, "over_the_bulk's": 1.19, "quanta_with_the_chemical_potential_shifted_by_eV": {"-0.2": 6.74, "-0.1": 7.19, "+0.1": 7.15, "+0.2": 7.23}, "conductivity_over_the_bulk's_if_all_states_had_one_lifetime": 0.857}}, "density_of_states_at_the_chemical_potential_per_eV_and_atom_of_the_conductor": 0.479, "the_bulk's_density_of_states": 0.297, "work_function_eV": 2.88, "excess_energy_eV_per_atom": 0.555, "excess_energy_per_nominal_surface_J_m2": 1.77}, "RPBE": {"lengths_scaled_by": 1.0108, "ballistic_conductance_along": {"[011]": {"in_quanta_of_2e2_over_h_per_nm_of_width": 7.72, "per_area_of_the_cross_section_per_fOhm_m2": 1.31, "the_bulk's_per_fOhm_m2": 1.13, "over_the_bulk's": 1.16, "quanta_with_the_chemical_potential_shifted_by_eV": {"-0.2": 7.1, "-0.1": 7.53, "+0.1": 7.19, "+0.2": 7.37}, "conductivity_over_the_bulk's_if_all_states_had_one_lifetime": 0.849}, "[001]": {"in_quanta_of_2e2_over_h_per_nm_of_width": 7.3, "per_area_of_the_cross_section_per_fOhm_m2": 1.24, "the_bulk's_per_fOhm_m2": 1.04, "over_the_bulk's": 1.19, "quanta_with_the_chemical_potential_shifted_by_eV": {"-0.2": 6.6, "-0.1": 7.03, "+0.1": 6.93, "+0.2": 6.99}, "conductivity_over_the_bulk's_if_all_states_had_one_lifetime": 0.849}}, "density_of_states_at_the_chemical_potential_per_eV_and_atom_of_the_conductor": 0.506, "the_bulk's_density_of_states": 0.315, "work_function_eV": 2.64, "excess_energy_eV_per_atom": 0.422, "excess_energy_per_nominal_surface_J_m2": 1.3}, "PBEsol+SOC": {"lengths_scaled_by": 0.9955, "ballistic_conductance_along": {"[011]": {"in_quanta_of_2e2_over_h_per_nm_of_width": 7.75, "per_area_of_the_cross_section_per_fOhm_m2": 1.34, "the_bulk's_per_fOhm_m2": 1.15, "over_the_bulk's": 1.17, "quanta_with_the_chemical_potential_shifted_by_eV": {"-0.2": 7.21, "-0.1": 7.64, "+0.1": 7.29, "+0.2": 7.11}, "conductivity_over_the_bulk's_if_all_states_had_one_lifetime": 0.851}, "[001]": {"in_quanta_of_2e2_over_h_per_nm_of_width": 7.39, "per_area_of_the_cross_section_per_fOhm_m2": 1.28, "the_bulk's_per_fOhm_m2": 1.05, "over_the_bulk's": 1.22, "quanta_with_the_chemical_potential_shifted_by_eV": {"-0.2": 6.74, "-0.1": 7.18, "+0.1": 7.09, "+0.2": 6.89}, "conductivity_over_the_bulk's_if_all_states_had_one_lifetime": 0.851}}, "density_of_states_at_the_chemical_potential_per_eV_and_atom_of_the_conductor": 0.492, "the_bulk's_density_of_states": 0.295}}, "agreement_on_the_conductance_per_area": {"[011]": {"range_across_methods_as_percent_of_their_mean": 4, "it_is": "above the bulk's in every method"}, "[001]": {"range_across_methods_as_percent_of_their_mean": 3, "it_is": "above the bulk's in every method"}}, "inside_the_film": {"about": "In r²SCAN. The shares of the conductance along [011] weigh each state by its projections on the atoms' spheres, which favour d orbitals.", "layers": 2, "spacings_of_the_top_layers_in_the_bulk_and_here_A": [[2.253, 2.221]], "percent_of_the_conductance_by_layer_from_the_top": [["HfN", 50.0], ["HfN", 50.0]]}, "structure_in_r²SCAN": {"repeat_A": [[3.1866, 0.0, 0.0], [0.0, 3.1866, 0.0]], "currents'_directions": {"[011]": [1.0, 0.0, 0.0], "[001]": [0.707, 0.707, 0.0]}, "atoms_A": [["N", 0.0, 0.0, 7.48], ["Hf", 1.593, 1.593, 7.599], ["N", 1.593, 1.593, 9.82], ["Hf", 0.0, 0.0, 9.701]]}, "run_times": ["r²SCAN relaxation of a bulk crystal, in VASP, 2 runs (2 atoms): 39 to 47 s each on 16 vCPUs (AMD EPYC, Intel Xeon).", "r²SCAN bands of a bulk crystal, in VASP (2 atoms): 215 s on 16 vCPUs (AMD EPYC).", "PBEsol relaxation of a bulk crystal, in VASP, 2 runs (2 atoms): 14 to 15 s each on 16 vCPUs (AMD EPYC, Intel Xeon).", "PBEsol bands of a bulk crystal, in VASP (2 atoms): 119 s on 16 vCPUs (AMD EPYC).", "RPBE relaxation of a bulk crystal, in VASP, 2 runs (2 atoms): 7 to 13 s each on 16 vCPUs (AMD EPYC).", "RPBE bands of a bulk crystal, in VASP (2 atoms): 96 s on 16 vCPUs (Intel Xeon).", "PBEsol bands with spin–orbit coupling of a bulk crystal, in VASP (2 atoms): 427 s on 16 vCPUs (Intel Xeon).", "PBEsol relaxation of a film, in VASP, 2 runs (4 atoms): 24 to 132 s each on 16 vCPUs (AMD EPYC, Intel Xeon).", "r²SCAN relaxation of a film, in VASP (4 atoms): 181 s on 16 vCPUs (AMD EPYC).", "r²SCAN single point of a film, in VASP, 2 runs (4 atoms): 139 to 173 s each on 16 vCPUs (AMD EPYC, Intel Xeon).", "r²SCAN bands of a film, in VASP (4 atoms): 410 s on 16 vCPUs (Intel Xeon).", "r²SCAN single point of a bulk crystal, in VASP (2 atoms): 93 s on 16 vCPUs (AMD EPYC).", "PBEsol bands of a film, in VASP (4 atoms): 212 s on 16 vCPUs (Intel Xeon).", "PBEsol single point of a bulk crystal, in VASP (2 atoms): 36 s on 16 vCPUs (AMD EPYC).", "RPBE bands of a film, in VASP (4 atoms): 179 s on 16 vCPUs (AMD EPYC).", "RPBE single point of a bulk crystal, in VASP (2 atoms): 34 s on 16 vCPUs (Intel Xeon).", "PBEsol bands with spin–orbit coupling of a film, in VASP (4 atoms): 500 s on 16 vCPUs (AMD EPYC)."]}